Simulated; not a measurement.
{"formula": "Ba5Ga2Si2", "space_group": "Ima2", "property": "orbital make-up of the electronic states", "method": {"name": "r²SCAN, with Löwdin's projections of the states", "program": "our DFT code", "known_error": "In our tests on 61 crystals, our DFT code and VASP agreed within 0.05 eV on a centre and 1 point on a share nine times in ten, but another choice of orbitals often changes a share by 10 to 60% of itself, and typically moves a centre by 0.1 eV, or by 0.3 for an early metal's d and 0.7 for a metal's p."}, "notes": ["Our DFT code projects the states on free atoms' orbitals, made orthogonal by Löwdin's method, and our own script averages over energy, so counts and shares are approximate."], "caution": "The crystal's structure or ground state is in some doubt; see the notes after the results.", "structure": {"cell": {"a": 18.287, "b": 10.133, "c": 7.113}, "sites": [["Ba", "4b", 0.25, 0.0608, 0], ["Ba", "8c", 0.0804, 0.2121, 0.3501], ["Ba", "8c", 0.1307, 0.6308, 0.0001], ["Ga", "8c", 0.0641, 0.549, 0.5395], ["Si", "4a", 0, 0, 0.7347], ["Si", "4b", 0.25, 0.1136, 0.5326]], "relaxed_in": "r²SCAN", "starting_structure": "a calculated one from the Alexandria database"}, "values": {"filled_shells": null, "shares_at_the_fermi_level_percent": null}, "ground_state": {"method": "r²SCAN", "program": "our DFT code", "energy_above_hull_meV_per_atom": 111, "magnetic_order": "ferromagnetic", "kind_of_order_is_decided_in_this_method": false}, "notes_on_the_results": {"notes": ["A run for this analysis departs from the ground state's: a moment differs by 0.21 μB. So one of the two isn't converged, or they are in different states. For that reason its figures, which follow, don't count as the crystal's values. Filled states per atom, of the shells that this analysis covers, with their centre, and in brackets their mean energies around the 10% and the 90% mark: Ba 5p, 6.0 electrons at −14.14 eV (−14.61 to −13.77); Ga 4s, 1.4 electrons at −5.72 eV (−8.63 to −2.94); Ga 4p, 2.8 electrons at −1.76 eV (−7.32 to −0.37); Si 3p, 3.9 electrons at −1.20 eV (−4.21 to −0.36). Energies are from the Fermi level, and states are counted down to −17 eV. A shell may have gaps between its marks, and a little weight in a distant band can pull either one far out.", "A run for this analysis departs from the ground state's: a moment differs by 0.21 μB. So one of the two isn't converged, or they are in different states. For that reason its figures, which follow, don't count as the crystal's values. States at the Fermi level, per eV and per atom of each element: Ba 5d 0.405, Ga 4s 0.017, Ga 4p 0.434 and Si 3p 0.406. So the states there are 47% Ba 5d, 1% Ga 4s, 20% Ga 4p, 19% Si 3p and 12% in other orbitals. The d shell of Ba is wide enough to take in part of its neighbours' states, so its share can be too high. All the states, of both spins, per eV and atom: 0.474 at the Fermi level. Below it they average 0.593 over 0.3 eV and 0.859 over 1.5 eV, and above it 0.899 and 0.674. Within 1.5 eV of the Fermi level, and averaged over about 0.1 eV, that density is highest (1.15) at +1.45 eV. It is lowest (0.061) at +0.80 eV.", "The remaining notes are on the crystal's structure and ground state.", "The magnetic order is undecided, since the lowest states are too close to rank with confidence. DFT often gives a metal weak moments that the real one lacks, so this one's may not be real."]}, "run_times": {"this_property": ["Our DFT code, r²SCAN single point with density of states, 8 runs (18 atoms, 10×10×10 k-mesh for the density of states, spin-polarised): from 15 min to 27 min (both of those: 8×8×8 k-mesh) on 16 vCPUs (Intel Xeon), summing to 2.9 h.", "Of these, the runs added for the analysis of the shells (methods run: r²SCAN) used 24 vCPU-hours.", "Of these, the runs added for the analysis of the Fermi level (methods run: r²SCAN) used 22 vCPU-hours.", "A calculation may also rest on runs that weren't added for it."]}}